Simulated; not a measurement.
{"formula": "Hf4AuPN2", "space_group": "P-6m2", "property": "plasma frequency and Fermi velocity", "method": {"name": "r²SCAN", "program": "The DFT code and BoltzTraP2 26.3.1", "known_error": "In our tests on 28 metals, its plasma frequencies missed the measured ones by 13% in the median and were mostly too high, most of all in the magnets Fe and FeSn, at 1.7 and 2.6 times the measured."}, "notes": ["BoltzTraP2 interpolated the bands from 882 irreducible k-points. The sums over the Fermi surface are at 300 K, without spin–orbit coupling. The plasma frequency is Drude's, unscreened. All electrons are taken to have one mean free path λ, which isn't calculated. Correlations that make electrons heavier are left out."], "structure": {"cell": {"a": 3.307, "c": 12.849}, "sites": [["Hf", "2g", 0, 0, 0.3629], ["Hf", "2h", "1/3", "2/3", 0.1707], ["Au", "1a", 0, 0, 0], ["P", "1d", "1/3", "2/3", 0.5], ["N", "2i", "2/3", "1/3", 0.2639]], "relaxed_in": "r²SCAN", "starting_structure": "a calculated one from the Open Quantum Materials Database"}, "values": {"plasma_frequency_eV": 3.44, "rms_fermi_velocity_1e5_m_per_s": 5.07, "resistivity_times_mean_free_path_1e-16_ohm_m2": 22.5, "lowest_plasma_frequency_eV": 2.04, "highest_plasma_frequency_eV": 3.96, "resistivity_times_mean_free_path_along_best_axis_1e-16_ohm_m2": 17.8, "resistivity_times_mean_free_path_along_worst_axis_1e-16_ohm_m2": 47.5}, "ground_state": {"method": "r²SCAN", "program": "dft", "energy_above_hull_meV_per_atom": 111, "magnetic_order": "none"}, "notes_on_the_results": {"notes": ["The plasma frequency is 3.96 eV in the ab plane and 2.04 along c, with a root mean square of 3.44. On their own k-mesh, these sums have 0.27 states per eV and atom at the Fermi level.", "The resistivity times λ is 17.8 × 10⁻¹⁶ Ω m² in the ab plane and 47.5 along c, with a harmonic mean of 22.5."]}, "run_times": {"this_property": ["r²SCAN single point with band energies, 2 runs (8 atoms, 432 k-points): 20 s (bands at 72 k-points) and 20 s (bands at 132 k-points) on 4 vCPUs (AMD EPYC).", "r²SCAN single point with band energies, 5 runs (8 atoms, 432 k-points): from 13 s (bands at 320 k-points) to 25 s (bands at 882 k-points) on 16 vCPUs, summing to 90 s.", "BoltzTraP2, band interpolation and Boltzmann transport, 4 runs (8 atoms, 3 bands): from 3 s (72 irreducible k-points) to 8 s (882 irreducible k-points) on 4 vCPUs (Intel Xeon), summing to 20 s.", "Together these used 28 vCPU-minutes."]}}